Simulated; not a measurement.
{"formula": "Ca2[B3O4(OH)4]Cl", "space_group": "P2_1/c", "property": "band gap", "method": {"name": "HSE06, without phonons or spin–orbit coupling, but for the values that name the coupling", "program": "dft"}, "notes": ["Coordinates of k are in the reciprocal axes of the conventional cell."], "values": {"band_gap_eV": 7.31, "gap_type": "indirect", "valence_top_at": "zone-boundary point k = (0.5, 0, 0)", "conduction_bottom_at": "Γ", "least_direct_gap_eV": 7.36, "least_direct_gap_at": "Γ", "band_gap_with_spin_orbit_eV": 7.31}, "structure": {"cell": {"a": 7.947, "b": 7.238, "c": 12.554, "beta": 93.71}, "sites": [["Ca", "4e", 0.0175, 0.1424, 0.2013], ["Ca", "4e", 0.4079, 0.6585, 0.7381], ["H", "4e", 0.1563, 0.2087, 0.9065], ["H", "4e", 0.2691, 0.5432, 0.5311], ["H", "4e", 0.3264, 0.2242, 0.116], ["H", "4e", 0.4507, 0.0704, 0.4184], ["B", "4e", 0.1004, 0.7272, 0.5859], ["B", "4e", 0.1701, 0.5872, 0.9285], ["B", "4e", 0.2964, 0.001, 0.6098], ["O", "4e", 0.0559, 0.1703, 0.8652], ["O", "4e", 0.0719, 0.7207, 0.9749], ["O", "4e", 0.1617, 0.5743, 0.8213], ["O", "4e", 0.1775, 0.6255, 0.1527], ["O", "4e", 0.2109, 0.5588, 0.5964], ["O", "4e", 0.2762, 0.0225, 0.4935], ["O", "4e", 0.2825, 0.1839, 0.6627], ["O", "4e", 0.4719, 0.5721, 0.1393], ["Cl", "4e", 0.3965, 0.5625, 0.3855]], "relaxed_in": "r²SCAN", "starting_structure": "a calculated one from the Materials Project"}, "ground_state": {"method": "r²SCAN", "program": "dft", "energy_above_hull_meV_per_atom": 0, "band_gap_eV": 6.36, "magnetic_order": "none"}, "notes_on_the_results": {"notes": ["Spin–orbit coupling doesn't change the gap in r²SCAN on this structure, and so is taken not to change HSE06's."], "on_the_method": {"known_error": "In our tests on 19 crystals other than halides to which it gave over 6 eV, HSE06 missed the measured gap, mostly an edge of absorption, by 0.65 eV on average, and was usually too narrow."}}, "run_times": {"this_property": ["HSE06 single point with band energies (72 atoms, 8 k-points, bands at 4 k-points): 34 s on 32 vCPUs (AMD EPYC).", "r²SCAN+SOC single point with band energies (72 atoms, 18 k-points, with a search for the band edges over many further k-points): 69 s on 16 vCPUs (AMD EPYC).", "Together these used 37 vCPU-minutes.", "Of these, the runs added for a study of the band edges with spin–orbit coupling (methods run: r²SCAN+SOC) used 18 vCPU-minutes.", "A calculation may also rest on runs that weren't added for it."]}}